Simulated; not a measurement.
{"formula": "SrFeN3", "space_group": "Cmcm", "property": "magnetocrystalline anisotropy and orbital moments", "method": {"name": "r²SCAN with spin–orbit coupling, in the projected form, by second variation", "program": "dft", "known_error": "On insulators with first-row d³ or high-spin d⁵ ions in our tests, it missed the measured anisotropy by up to 0.35 meV per magnetic atom. On eight of those in the DFT code, second variation missed by up to 0.13 meV, which was half of that crystal's measured value, and gave the wrong sign for one with a tiny anisotropy. r²SCAN has no unique form for spins that can tilt. On 60 random magnets with small cells, in the DFT code but with older PAW data and coarser k-meshes, the spin–orbit part in its multicollinear form, which we trust less, differed from the projected form's by a median of 21%, and had the other sign for 6. In the projected form, second variation came within 10% of self-consistent runs for 56 of the 58 of those that had both."}, "notes": ["In the calculated order, spins are opposed in all of the Fe–Fe pairs at 3.61 Å and in none at 4.07 Å. The real crystal's pattern can be another.", "The anisotropy is for 0 K, and includes the dipolar energy. We haven't tested the orbital moments against measurements.", "An element's sites are numbered as they come in the structure.", "The remaining notes are on the crystal's structure and ground state.", "r²SCAN can choose the wrong magnetic order, or give one to a crystal that really has none."], "caution": "The crystal's structure or ground state is in some doubt; see the notes after the results.", "structure": {"cell": {"a": 4.071, "b": 11.979, "c": 5.662}, "sites": [["Sr", "4c", 0, 0.3828, 0.25], ["Fe", "4c", 0, 0.0933, 0.25], ["N", "4a", 0, 0, 0], ["N", "8g", 0.1509, 0.6917, 0.25]], "relaxed_in": "r²SCAN", "starting_structure": "a calculated one from the Alexandria database"}, "values": {"anisotropy_constant_MJ_per_m3": 0.35, "anisotropy_energy_meV_per_magnetic_atom": 0.15, "easy_axis": "b", "hard_axis": "c", "direction_is_clear_of_the_known_error": false, "orbital_moments_μB": {"spins along b": {"Fe": 0.022}, "spins along a": {"Fe": 0.015}}}, "ground_state": {"method": "r²SCAN", "program": "dft", "energy_above_hull_meV_per_atom": 0, "magnetic_order": "antiferromagnetic"}, "notes_on_the_results": {"notes": ["Spin–orbit coupling is added to the collinear state by second variation. In r²SCAN the spin moments within atomic spheres are Fe ±2.40, N2 ±0.14 μB. Without spin–orbit coupling, and on a rough k-mesh, the gap is about 0.2 eV.", "The easiest direction comes out as b. Spins along a cost 0.151 meV per magnetic atom more, and along c, the hardest, 0.164. The barrier between the first two is K = 0.350 MJ/m³, to within about 0.014 from the k-points and their smearing. In our tests on insulators semilocal functionals have missed by as much as this K, so which direction is easiest is in some doubt.", "In meV per magnetic atom, the energy along a less that along b is made of +0.153 from spin–orbit coupling in second variation and −0.002 from the dipolar fields between the atoms (without a sample's shape). Half the change in each element's spin–orbit energy is Sr +0.012, Fe +0.153, N −0.011. That splits what two elements cause together equally between them, and would add up to the first part if second order were exact.", "Orbital moments are means over a site's atoms, projected on orthogonalised (Löwdin) atomic orbitals, in second variation, and positive where parallel to the atom's spin.", "The dipolar part is summed over the spin density of the run without spin–orbit coupling. It leaves out each atom's field on itself, taking an atom to be all the points that lie nearest to it. With touching spheres as the atoms, it would be +0.001 meV per magnetic atom, in place of −0.002.", "In its projected form, r²SCAN sees the spin density only along the direction that is being tested, so a tilt of the spins away from that direction has no exchange field.", "The finest k-mesh has 1,152 points, with a smearing of 0.05 eV. The directions are compared by their free energies at that smearing. The PAW data and the cutoff, of 561 eV, are the defaults of the DFT code.", "The remaining notes are on the crystal's structure and ground state.", "Calculated moments can open a gap as narrow as this crystal's in one that is really a metal, as r²SCAN's do in TaSe₂, though a real gap may also be wider."]}, "run_times": {"this_property": ["r²SCAN single point (10 atoms, 144 k-points, spin-polarised): 16 s on 4 vCPUs (Intel Xeon).", "NumPy and SciPy, dipolar sum over the spin density: 5 s on 4 vCPUs (Intel Xeon).", "r²SCAN single point with force-theorem magnetic anisotropy, continued from the converged state (10 atoms, 144 k-points, 1,152-point k-mesh for the non-self-consistent bands, spin-polarised): 2.1 min on 4 vCPUs (Intel Xeon).", "Together these used 9.9 vCPU-minutes."]}}